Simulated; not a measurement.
{"formula": "CeTiO3Cl", "space_group": "C2/m", "property": "electric field gradients and quadrupole couplings", "method": {"name": "r²SCAN+U (U = 1 eV on Ce and 1.4 eV on Ti)", "program": "dft", "known_error": "In our tests on 74 crystals, none a known magnet or with a U, 83 quadrupole couplings lay typically 10% from the measured ones, but small ones can be far off, and in four salts with nearly degenerate d orbitals Fe's Mössbauer splittings were mostly 1.6 to 3 times too large."}, "notes": ["The gradients are for atoms at rest. Vzz is the tensor's principal value of largest size. A coupling is the size of eQVzz/h, for the isotope's tabulated quadrupole moment Q (Stone, IAEA, INDC(NDS)-0833, 2021). A site's number counts its element's sites in the structure's order.", "Spin–orbit coupling is left out, which can move the gradients at and beside Ce. In our tests it moved some heavy elements' by next to nothing, and Bi's in Bi₂Se₃ by over half.", "The gradients are those of the magnetic state, whose order, uneven filling of the orbitals or slight distortion can give a site a gradient or an asymmetry that the structure's symmetry forbids. Where it makes a site's atoms differ, the largest is given. An NQR line leaves out the hyperfine field of that order, which would split it.", "The remaining notes are on the crystal's structure and ground state.", "In our tests on UO₂, CeO₂ and CeF₃, the gap in r²SCAN+U was about 1 to 3 eV too narrow (against the measured gaps in Chen and Kaltsoyannis, J. Phys. Chem. C 126, 11426, 2022; Lukens et al., Chemical Science, 2023; and Itoh et al., Journal of Luminescence, 2009).", "r²SCAN+U can choose the wrong magnetic order, or give one to a crystal that really has none."], "caution": "Some of these results are doubtful; see the notes after them.", "values": {"sites": {"Ce": {"Vzz_1e21_V_per_m2": null}, "Ti": {"Vzz_1e21_V_per_m2": 5.38, "asymmetry": 0.23, "isotope": "49Ti", "quadrupole_coupling_size_MHz": 32.2, "highest_NQR_line_MHz": 6.85}, "O1": {"Vzz_1e21_V_per_m2": 2.98, "asymmetry": 0.6, "isotope": "17O", "quadrupole_coupling_size_MHz": 1.85, "highest_NQR_line_MHz": 0.522}, "O2": {"Vzz_1e21_V_per_m2": 0.72, "asymmetry": 0.87, "isotope": "17O", "quadrupole_coupling_size_MHz": 0.447, "highest_NQR_line_MHz": 0.121}, "O3": {"Vzz_1e21_V_per_m2": -0.53, "asymmetry": 0.19, "isotope": "17O", "quadrupole_coupling_size_MHz": 0.327, "highest_NQR_line_MHz": 0.097}, "Cl": {"Vzz_1e21_V_per_m2": 1.36, "asymmetry": 0.84, "Vzz_axis": "towards a neighbouring O", "isotope": "35Cl", "quadrupole_coupling_size_MHz": 2.69, "highest_NQR_line_MHz": 1.49}}}, "structure": {"cell": {"a": 9.752, "b": 3.997, "c": 10.46, "beta": 106.51}, "sites": [["Ce", "4i", 0.2185, 0, 0.2081], ["Ti", "4i", 0.3773, 0, 0.561], ["O", "4i", 0.1677, 0, 0.4426], ["O", "4i", 0.3484, 0, 0.7309], ["O", "4i", 0.4239, 0, 0.3835], ["Cl", "4i", 0.1116, 0, 0.9026]], "relaxed_in": "r²SCAN+U (U = 1 eV on Ce and 1.4 eV on Ti)", "starting_structure": "a calculated one, made by putting other elements into a structure from the Materials Project or the Crystallography Open Database and relaxing it with the learned potential PET-OMat"}, "ground_state": {"method": "r²SCAN+U", "program": "dft", "energy_above_hull_meV_per_atom": 6, "magnetic_order": "ferromagnetic", "kind_of_order_is_decided_in_this_method": false}, "notes_on_the_results": {"notes": ["In 10²¹ V/m², Vzz comes out as −15.0 (asymmetry 0.43) at Ce. That isn't given as a value, since the f shell may be partly filled, and this calculation can't be relied on for which of its orbitals are filled.", "By Löwdin's projections, Cl's p orbital along the axis of Vzz holds 1.81 electrons, and the two across it 1.84 each on average. These counts move charge from anions to cations, so they compare only between sites with like neighbours, and to about 0.03 electron. In our tests an imbalance of under 0.2 electron followed the gradient poorly.", "Where the asymmetry is near 1, Vzz's sign and axis say little.", "The remaining notes are on the crystal's structure and ground state.", "The magnetic order is undecided, since the lowest states are too close to rank with confidence.", "The electrons with a U may settle in several states, and this is the lowest that a search found in this cell."]}, "run_times": {"this_property": ["r²SCAN+U single point with electric field gradients (12 atoms, 200 k-points, spin-polarised): 28 s on 16 vCPUs (AMD EPYC).", "r²SCAN+U single point (12 atoms, 200 k-points, spin-polarised): 68 s on 16 vCPUs (Intel Xeon).", "Together these used 26 vCPU-minutes."]}}